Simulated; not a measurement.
{"formula": "C18H32CdN6O6S2", "space_group": "P-1", "property": "electric field gradients and quadrupole couplings", "method": {"name": "r²SCAN+rVV10", "program": "dft", "known_error": "In our tests on 74 crystals, 83 quadrupole couplings of various elements lay typically 10% from the measured ones, and within 25% four times in five, though small ones can be far off."}, "notes": ["The gradients are for atoms at rest. Vzz is the tensor's principal value of largest size. A coupling is the size of eQVzz/h, for the isotope's tabulated quadrupole moment Q (Stone, IAEA, INDC(NDS)-0833, 2021). A site's number counts its element's sites in the structure's order.", "Our tests had no ²H, and no ¹⁴N in a molecule. Where water or a CH₃, NH₃ or NH₄ group turns, a measured coupling is an average, and can be far smaller.", "The remaining notes are on the crystal's structure and ground state.", "In a crystal of molecules, the gap in r²SCAN+rVV10 was typically 35 to 45% narrower than by G₀W₀ in our tests."], "caution": "Some of these results are doubtful; see the notes after them.", "values": {"sites": {"N1": {"Vzz_1e21_V_per_m2": -7.34, "asymmetry": 0.34, "Vzz_axis": "at 68° to the line to its nearest atom, an H", "isotope": "14N", "quadrupole_coupling_size_MHz": 3.63, "highest_NQR_line_MHz": 3.03}, "N2": {"Vzz_1e21_V_per_m2": -8.88, "asymmetry": 0.22, "Vzz_axis": "at 68° to the line to its nearest atom, an H", "isotope": "14N", "quadrupole_coupling_size_MHz": 4.39, "highest_NQR_line_MHz": 3.53}, "N3": {"Vzz_1e21_V_per_m2": -7.11, "asymmetry": 0.42, "Vzz_axis": "at 65° to the line to its nearest atom, an H", "isotope": "14N", "quadrupole_coupling_size_MHz": 3.52, "highest_NQR_line_MHz": 3.01}, "H1": {"Vzz_1e21_V_per_m2": 2.59, "asymmetry": 0.06, "isotope": "2H", "quadrupole_coupling_size_MHz": 0.179, "highest_NQR_line_MHz": 0.137}, "H2": {"Vzz_1e21_V_per_m2": 2.64, "asymmetry": 0.07, "isotope": "2H", "quadrupole_coupling_size_MHz": 0.182, "highest_NQR_line_MHz": 0.14}, "H3": {"Vzz_1e21_V_per_m2": 3.26, "asymmetry": 0.13, "isotope": "2H", "quadrupole_coupling_size_MHz": 0.225, "highest_NQR_line_MHz": 0.176}, "H4": {"Vzz_1e21_V_per_m2": 2.67, "asymmetry": 0.06, "isotope": "2H", "quadrupole_coupling_size_MHz": 0.184, "highest_NQR_line_MHz": 0.141}, "H5": {"Vzz_1e21_V_per_m2": 3.43, "asymmetry": 0.12, "isotope": "2H", "quadrupole_coupling_size_MHz": 0.237, "highest_NQR_line_MHz": 0.185}, "H6": {"Vzz_1e21_V_per_m2": 3.61, "asymmetry": 0.14, "isotope": "2H", "quadrupole_coupling_size_MHz": 0.25, "highest_NQR_line_MHz": 0.196}, "H7": {"Vzz_1e21_V_per_m2": 2.72, "asymmetry": 0.04, "isotope": "2H", "quadrupole_coupling_size_MHz": 0.188, "highest_NQR_line_MHz": 0.143}, "H8": {"Vzz_1e21_V_per_m2": 2.73, "asymmetry": 0.06, "isotope": "2H", "quadrupole_coupling_size_MHz": 0.189, "highest_NQR_line_MHz": 0.144}, "H9": {"Vzz_1e21_V_per_m2": 2.84, "asymmetry": 0.07, "isotope": "2H", "quadrupole_coupling_size_MHz": 0.196, "highest_NQR_line_MHz": 0.151}, "H10": {"Vzz_1e21_V_per_m2": 2.87, "asymmetry": 0.08, "isotope": "2H", "quadrupole_coupling_size_MHz": 0.198, "highest_NQR_line_MHz": 0.153}, "H11": {"Vzz_1e21_V_per_m2": 2.66, "asymmetry": 0.06, "isotope": "2H", "quadrupole_coupling_size_MHz": 0.184, "highest_NQR_line_MHz": 0.141}, "H12": {"Vzz_1e21_V_per_m2": 2.65, "asymmetry": 0.06, "isotope": "2H", "quadrupole_coupling_size_MHz": 0.183, "highest_NQR_line_MHz": 0.14}, "H13": {"Vzz_1e21_V_per_m2": 2.67, "asymmetry": 0.05, "isotope": "2H", "quadrupole_coupling_size_MHz": 0.184, "highest_NQR_line_MHz": 0.141}, "H14": {"Vzz_1e21_V_per_m2": 3.31, "asymmetry": 0.1, "isotope": "2H", "quadrupole_coupling_size_MHz": 0.229, "highest_NQR_line_MHz": 0.177}, "H15": {"Vzz_1e21_V_per_m2": 3.39, "asymmetry": 0.12, "isotope": "2H", "quadrupole_coupling_size_MHz": 0.235, "highest_NQR_line_MHz": 0.183}, "H16": {"Vzz_1e21_V_per_m2": 2.74, "asymmetry": 0.04, "isotope": "2H", "quadrupole_coupling_size_MHz": 0.189, "highest_NQR_line_MHz": 0.144}, "Cd": {"Vzz_1e21_V_per_m2": 8.32, "asymmetry": 0.91}, "C1": {"Vzz_1e21_V_per_m2": 2.6, "asymmetry": 0.18}, "C2": {"Vzz_1e21_V_per_m2": 2.64, "asymmetry": 0.31}, "C3": {"Vzz_1e21_V_per_m2": 2.61, "asymmetry": 0.4}, "C4": {"Vzz_1e21_V_per_m2": 2.27, "asymmetry": 0.31}, "C5": {"Vzz_1e21_V_per_m2": 3.25, "asymmetry": 0.3}, "C6": {"Vzz_1e21_V_per_m2": 3.16, "asymmetry": 0.16}, "C7": {"Vzz_1e21_V_per_m2": 2.51, "asymmetry": 0.27}, "C8": {"Vzz_1e21_V_per_m2": 3.38, "asymmetry": 0.16}, "C9": {"Vzz_1e21_V_per_m2": -1.97, "asymmetry": 0.74}, "O1": {"Vzz_1e21_V_per_m2": 12.0, "asymmetry": 0.24, "isotope": "17O", "quadrupole_coupling_size_MHz": 7.43, "highest_NQR_line_MHz": 2.2}, "O2": {"Vzz_1e21_V_per_m2": 11.9, "asymmetry": 0.13, "isotope": "17O", "quadrupole_coupling_size_MHz": 7.36, "highest_NQR_line_MHz": 2.2}, "O3": {"Vzz_1e21_V_per_m2": 12.1, "asymmetry": 0.17, "isotope": "17O", "quadrupole_coupling_size_MHz": 7.49, "highest_NQR_line_MHz": 2.24}, "S": {"Vzz_1e21_V_per_m2": 0.34, "asymmetry": 0.46, "isotope": "33S", "quadrupole_coupling_size_MHz": 0.579, "highest_NQR_line_MHz": 0.299}}}, "structure": {"cell": {"a": 7.975, "b": 8.375, "c": 10.065, "alpha": 111.55, "beta": 91.29, "gamma": 115.15}, "sites": [["N", "2i", 0.031, 0.7392, 0.0199], ["N", "2i", 0.1218, 0.1111, 0.2533], ["N", "2i", 0.276, 0.0813, 0.8965], ["H", "2i", -0.0097, 0.8163, 0.5548], ["H", "2i", 0.0262, 0.7301, 0.6835], ["H", "2i", 0.0863, 0.3495, 0.9555], ["H", "2i", 0.0513, 0.8806, 0.3154], ["H", "2i", 0.0531, 0.6544, 0.927], ["H", "2i", 0.2412, 0.2389, 0.2841], ["H", "2i", 0.2173, 0.1555, 0.7314], ["H", "2i", 0.2266, 0.7338, 0.1645], ["H", "2i", 0.233, 0.672, 0.3516], ["H", "2i", 0.2365, 0.6329, 0.5801], ["H", "2i", 0.2955, 0.0453, 0.3647], ["H", "2i", 0.3206, 0.9227, 0.1063], ["H", "2i", 0.3207, -0.0003, 0.6782], ["H", "2i", 0.3381, 0.0013, 0.9069], ["H", "2i", 0.3754, 0.2231, 0.9482], ["H", "2i", 0.4353, 0.5849, 0.1818], ["Cd", "1a", 0, 0, 0], ["C", "2i", 0.0242, 0.8545, 0.6723], ["C", "2i", 0.1677, 0.97, 0.2783], ["C", "2i", 0.1972, 0.8377, 0.1402], ["C", "2i", 0.2187, 0.0303, 0.7408], ["C", "2i", 0.3273, 0.5987, 0.509], ["C", "2i", 0.3264, 0.6212, 0.3808], ["C", "2i", 0.4413, 0.5246, 0.548], ["C", "2i", 0.4397, 0.5719, 0.285], ["C", "2i", 0.4457, 0.4978, 0.6797], ["O", "2i", 0.1158, 0.4669, 0.7342], ["O", "2i", 0.3494, 0.5237, 0.9286], ["O", "2i", 0.3971, 0.7818, 0.8515], ["S", "2i", 0.3155, 0.5729, 0.8089]], "relaxed_in": "r²SCAN+rVV10", "starting_structure": "a measured one from the Crystallography Open Database"}, "ground_state": {"method": "r²SCAN+rVV10", "program": "dft", "energy_above_hull_meV_per_atom": 156, "magnetic_order": "none"}, "notes_on_the_results": {"notes": ["By Löwdin's projections, N1's p orbital along the axis of Vzz holds 1.73 electrons, and the two across it 1.27 each on average; N2's p orbital along the axis of Vzz holds 1.71 electrons, and the two across it 1.21 each on average; N3's p orbital along the axis of Vzz holds 1.73 electrons, and the two across it 1.28 each on average. These counts move charge from anions to cations, so they compare only between sites with like neighbours, and to about 0.03 electron. In our tests such counts followed large changes of a gradient, but not always those of about 10%.", "Where the asymmetry is near 1, Vzz's sign and axis say little.", "The remaining notes are on the crystal's structure and ground state.", "Its volume ends 6% smaller than in the measured structure from which it began. The calculation leaves out thermal and zero-point expansion."]}, "run_times": {"this_property": ["r²SCAN+rVV10 single point with electric field gradients (65 atoms, 80 k-points): 36 s on 16 vCPUs (Intel Xeon).", "r²SCAN+rVV10 single point (65 atoms, 80 k-points): 31 s on 16 vCPUs (AMD EPYC).", "Together these used 18 vCPU-minutes."]}}